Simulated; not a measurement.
{"formula": "Ti5Ta2Pd", "space_group": "Fmm2", "property": "plasma frequency and Fermi velocity", "method": {"name": "r²SCAN", "program": "The DFT code and BoltzTraP2 26.3.1", "known_error": "In our tests on 28 metals, its plasma frequencies missed the measured ones by 13% in the median and were mostly too high, most of all in the magnets Fe and FeSn, at 1.7 and 2.6 times the measured."}, "notes": ["BoltzTraP2 interpolated the bands from 280 irreducible k-points. The sums over the Fermi surface are at 300 K, without spin–orbit coupling. The plasma frequency is Drude's, unscreened. All electrons are taken to have one mean free path λ, which isn't calculated. Correlations that make electrons heavier are left out.", "These are the figures of the magnetic order that is given, and can change much with that order."], "caution": "The crystal's structure or ground state is in some doubt; see the notes after the results.", "values": {"plasma_frequency_eV": 3.79, "rms_fermi_velocity_1e5_m_per_s": 2.96, "resistivity_times_mean_free_path_1e-16_ohm_m2": 11.1, "lowest_plasma_frequency_eV": 3.46, "highest_plasma_frequency_eV": 4.2, "resistivity_times_mean_free_path_along_best_axis_1e-16_ohm_m2": 8.99, "resistivity_times_mean_free_path_along_worst_axis_1e-16_ohm_m2": 12.8, "spin_polarisation_of_current_percent": 0}, "structure": {"cell": {"a": 6.432, "b": 9.084, "c": 9.189}, "sites": [["Ti", "4a", 0, 0, 0], ["Ti", "8b", 0.25, 0.25, 0.0303], ["Ti", "8d", 0.2418, 0, 0.2706], ["Ta", "8c", 0, 0.2398, 0.7856], ["Pd", "4a", 0, 0, 0.5261]], "relaxed_in": "r²SCAN", "starting_structure": "a calculated one from the Alexandria database"}, "ground_state": {"method": "r²SCAN", "program": "dft", "energy_above_hull_meV_per_atom": 104, "magnetic_order": "ferromagnetic", "kind_of_order_is_decided_in_this_method": false}, "notes_on_the_results": {"notes": ["The plasma frequency is 4.20 eV along a, 3.68 along c and 3.46 along b, with a root mean square of 3.79.", "The resistivity times λ is 8.99 × 10⁻¹⁶ Ω m² along a, 12.4 along b and 12.8 along c, with a harmonic mean of 11.1.", "The mean plasma frequency is 2.68 eV for the majority spin and 2.68 eV for the minority spin, which add in squares. In these sums the two spins have 0.56 and 0.50 states per eV and atom, with root-mean-square velocities of 2.89 and 3.03 × 10⁵ m/s. With one relaxation time, the current's spin polarisation is 0%.", "The remaining notes are on the crystal's structure and ground state.", "The magnetic order is undecided, since the lowest states are too close to rank with confidence. DFT often gives a metal weak moments that the real one lacks, so this one's may not be real."]}, "run_times": {"this_property": ["r²SCAN single point with band energies, 3 runs (8 atoms, 768 k-points, spin-polarised): from 40 s (bands at 280 k-points) to 54 s (bands at 99 k-points) on 16 vCPUs, summing to 2.4 min.", "BoltzTraP2, band interpolation and Boltzmann transport, 2 runs (8 atoms, 18 bands): 8 s (99 irreducible k-points) and 8 s (280 irreducible k-points) on 4 vCPUs (AMD EPYC).", "Together these used 39 vCPU-minutes."]}}